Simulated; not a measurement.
{"series": "Guests put into the same voids of amorphous TiSi, in which only the guest changes", "guest": "Cu", "host": "amorphous TiSi", "what": "One extra Cu atom, put in turn into each cell's roomiest void and the roomiest that lies 4.5 Å or more from that, and the lowest way that was found out of the place in which it comes to rest. That can be the site of a host atom, which it has pushed away. These are single hops, often uphill or with neighbours moving too, and not a path across the film.", "method": "Plane-wave PAW DFT in our DFT code, in neutral cells at the host's own lattice, with a Gaussian smearing of 0.1 eV and no vibrational terms. r²SCAN relaxed the atoms to about 0.025 eV/Å, and ran climbing-image elastic bands to 0.06, at the one k-point (¼, ¼, ¼) and without the program's default test that a top has only one unstable direction. Its energies are single points with a search for lower electronic states, on a shifted 2×2×2 mesh, with a smooth cutoff centred on 510 eV, and are extrapolated to no smearing. PBEsol and RPBE have the same structures, scaled to the host's volume in that functional, with no relaxation or search of their own, so a very low barrier can come out negative. They start from r²SCAN's state, or for a foreign guest from V to Ni afresh, with a moment on it.", "search": "The learned potential PET-MAD-S 1.6 let the guest fall, up to six times, to any lower state that it found within 2 Å or behind a barrier under 0.3 eV. It then pulled it in up to 16 directions until it rested in a well 2 Å or more away, and relaxed up to six of those paths. r²SCAN ran up to four of the lowest. From r²SCAN's start, the learned potential PET-MAD then made bands to up to 32 points around the guest, and r²SCAN ran up to three of the lowest. Where r²SCAN met a lower start, both searches proposed again from there, for up to six rounds in all. r²SCAN's lowest band from the last start that moves the guest 1.8 Å or more is given, with any that ends in a well preferred. In 1 of the voids a like guest's result pointed to a much lower path or site, so its path, or its whole structure with this guest in its place, was tried too, with more rounds from any lower start. ", "definitions": "The solution energy is the cell's with the guest, less the host's and that of an atom of the guest's element. Where the host relaxed to a lower state once the guest was taken out, that state is the reference (host_settled_by_eV). The barrier is the path's top over its start, and the top over the element is the sum of those two. Any settling of the glass along the path counts in its top and end. An element's reference is its crystal, relaxed in each functional: face-centred cubic Cu. A rate is (kT/h) exp(−barrier/kT), with that prefactor assumed, for a guest that is already at the start. It ignores the hop back, and so is no rate of diffusion. Neighbours lie within 0.45 Å of the sum of the two covalent radii. Charges and volumes are Bader's, and are null where the program warned of unstable basins at or beside the guest, and for Be, whose charges proved erratic. Moments are Hirshfeld's, and in a host that is otherwise no magnet a small one on the cell alone may be an artefact. atoms_near lists those within 3.6 Å of the guest, by their x, y and z from it in Å. band is at the one k-point, and gives each image's distance of the guest from its start in Å, and its energy in eV. Of the other bands, an unfinished one was usually stopped as too high, so its top is no saddle, and one to no well ends under 0.05 eV below its top. band's_warnings are the program's own codes. estimated_change_at_a_relaxed_volume_eV comes from the pressures and the bulk modulus, and isn't included in any value.", "lab_check": "This missed its check. It rests on three loose measurements of Cu's activation energy, with a mark of 25% on average. The last probably includes the energy of solution, and our mean top over the element is 58% under it. We found no value that we could use for amorphous Ta–N, Ta–Si–N, Ti–Si–N, W–N or a carbide. In 32 scored cases in metallic glasses the same barrier was on average 53% off, and too low in all. So these single hops' barriers and rates shouldn't be taken for those of long-range diffusion. No solution energy was checked.", "known_errors": "Sites differ, so in nitrides and carbides a case's mean solution energy has a standard error of about 0.24 eV (34% of its typical size), and its mean barrier one of 0.23 eV (18%). In other hosts those are 0.16 eV (26%) and 0.18 eV (16%). A missed path leaves a barrier too high, and a missed site leaves a solution energy too high and usually its barrier too low. A settling of the glass that no run exposed counts as binding, and leaves a solution energy too low. The later rounds of the search lowered the first round's top by over 0.1 eV in 161 of 791 voids. In 5% of hops the motion across the top is chiefly the host's, so the barrier of the guest's own step may differ. In 15 cases, a search twice as hard from another seed moved 90 solution energies by a mean of 0.24 eV (31% of their mean size): 22 down and 14 up by over 0.1 eV, and at worst by 2.0. It moved 88 barriers by a mean of 0.29 eV (22% of their mean size): 22 down and 24 up by over 0.1 eV, and at worst by 2.5. It moved those 15 cases' mean barriers by a mean of 0.16 eV (12% of their mean size). Going from the one k-point to the mesh moved 1309 barriers of voids and vacancies by a mean of 0.05 eV (5% of their mean size), and a 3×3×3 mesh then moved 16 voids' barriers by a mean of 0.02 eV (1% of their mean size). VASP's r²SCAN, on the same structures, differed from 23 barriers by a mean of 0.005 eV (0.5% of their mean size). The test of a top's order left 13 voids' barriers unchanged, 12 of them in metallic glasses. Three more, in trial cells of nitrides, gave no comparison, as the repeat found a lower start. No larger cell was tried.", "the_host": {"cells": "3 periodic cells with no surface, chosen from four or five for a low energy and no strong Bragg peak, though so small a cell can be partly ordered or demixed. Learned potentials quenched them from the melt (NEP89, under 1 GPa, at about 2, 10 and 30 K/ps). The learned PET-MAD-S 1.6 annealed each briefly and kept whichever of 450 or more local disturbances, swaps of unlike atoms among them, lowered it, and r²SCAN relaxed it to about zero stress. Such a glass can still settle further, and a deposited film can be more porous, less pure or crystalline.", "atoms_in_a_cell": {"Si": 54, "Ti": 54}, "in_r²SCAN_without_spin": {"density_g_cm3": 4.21, "one_cell's_rough_bulk_modulus_GPa": 140, "states_at_the_Fermi_level_per_eV_and_atom": 0.58, "mean_Bader_charges_e": {"Si": -1.16, "Ti": 1.16}}}, "over_the_voids": {"solution_energy_eV": {"count": 6, "r²SCAN's_range": [-0.45], "r²SCAN's_standard_error": 0.14, "methods'_agreement_beyond_0.05_eV": {"on_each_member's_sign": {"agree": 6, "disagree": 0}, "on_each_pair's_order": {"agree": 15, "disagree": 0}}}, "barrier_eV": {"count": 6, "r²SCAN's_range": [2.0], "r²SCAN's_standard_error": 0.19, "methods'_agreement_beyond_0.05_eV": {"on_each_member's_sign": {"agree": 6, "disagree": 0}, "on_each_pair's_order": {"agree": 14, "disagree": 0}}}, "top_over_the_element_eV": {"count": 6, "r²SCAN's_range": [2.26], "r²SCAN's_standard_error": 0.19, "methods'_agreement_beyond_0.05_eV": {"on_each_member's_sign": {"agree": 6, "disagree": 0}, "on_each_pair's_order": {"agree": 13, "disagree": 0, "too_close_to_tell": 2}}}}, "voids": [{"cell": 1, "solution_energy_eV": {"r²SCAN": -0.17, "PBEsol": -0.21, "RPBE": -0.08}, "end_over_start_eV": {"PBEsol": 1.02, "RPBE": 0.96}, "log10_of_the_hop's_rate_per_s": {"100 °C": {"r²SCAN": -3.0, "PBEsol": -2.7, "RPBE": -1.1, "spread": 1.9}, "400 °C": {"r²SCAN": 4.4, "PBEsol": 4.5, "RPBE": 5.4, "spread": 1.0}}, "host_settled_by_eV": {"r²SCAN": 0.14}, "in_r²SCAN": {"start's_distance_from_the_void_Å": 0.6, "at_the_start": {"neighbours": {"Si": {"count": 6, "shortest_Å": 2.21, "mean_Å": 2.39}, "Ti": {"count": 4, "shortest_Å": 2.66, "mean_Å": 2.88}}, "charge_e": -0.72, "volume_Å³": 13.5, "moment_μB": 0.0}, "host_atoms_displaced_over_1_Å_at_the_start": {"Si": 2, "Ti": 1}, "rise_in_the_cell's_pressure_on_insertion_GPa": 0.83, "estimated_change_at_a_relaxed_volume_eV": {"solution_energy": -0.04, "barrier": -0.02}, "at_the_top": {"neighbours": {"Si": {"count": 5, "shortest_Å": 2.29, "mean_Å": 2.49}, "Ti": {"count": 5, "shortest_Å": 2.53, "mean_Å": 2.82}}, "charge_e": -0.62, "volume_Å³": 14.0, "moment_μB": 0.0, "cell's_moment_μB": 0.7}, "moving_most_across_the_top": "Si, 4.5 Å from the guest", "at_the_end": {"neighbours": {"Si": {"count": 5, "shortest_Å": 2.28, "mean_Å": 2.4}, "Ti": {"count": 4, "shortest_Å": 2.5, "mean_Å": 2.64}}, "charge_e": -0.7, "volume_Å³": 13.6, "moment_μB": 0.0, "cell's_moment_μB": 0.7}, "jump_Å": 2.27, "neighbours_left_behind": 6, "other_atoms_that_moved_over_1_Å": ["Si 1.3", "Ti 1.2", "Si 1.2", "Ti 1.1"], "band": [[0.0, 0.0], [0.7, 0.22], [1.3, 0.48], [1.9, 0.41], [1.9, 0.72], [2.0, 1.15], [2.3, 1.0]], "other_bands'_tops_eV": ["1.76", "1.53 (unfinished)", "1.67 (unfinished)", "2.07 (unfinished)"], "moved_with_spin": false, "rise_in_the_cell's_pressure_from_start_to_top_GPa": 0.19}}, {"cell": 1, "solution_energy_eV": {"r²SCAN": 0.15, "PBEsol": 0.15, "RPBE": 0.21}, "barrier_eV": {"r²SCAN": 1.14, "PBEsol": 1.26, "RPBE": 1.03}, "top_over_the_element_eV": {"r²SCAN": 1.29, "PBEsol": 1.41, "RPBE": 1.24}, "end_over_start_eV": {"r²SCAN": 0.74, "PBEsol": 0.71, "RPBE": 0.68}, "log10_of_the_hop's_rate_per_s": {"100 °C": {"r²SCAN": -2.5, "PBEsol": -4.1, "RPBE": -1.0, "spread": 3.1}, "400 °C": {"r²SCAN": 4.6, "PBEsol": 3.7, "RPBE": 5.5, "spread": 1.8}}, "in_r²SCAN": {"start's_distance_from_the_void_Å": 0.5, "at_the_start": {"neighbours": {"Si": {"count": 6, "shortest_Å": 2.26, "mean_Å": 2.49}, "Ti": {"count": 6, "shortest_Å": 2.52, "mean_Å": 2.93}}, "charge_e": -0.6, "volume_Å³": 13.4, "moment_μB": 0.0}, "host_atoms_displaced_over_1_Å_at_the_start": {}, "rise_in_the_cell's_pressure_on_insertion_GPa": 0.93, "estimated_change_at_a_relaxed_volume_eV": {"solution_energy": -0.03, "barrier": -0.06}, "at_the_top": {"neighbours": {"Si": {"count": 5, "shortest_Å": 2.2, "mean_Å": 2.49}, "Ti": {"count": 6, "shortest_Å": 2.51, "mean_Å": 2.97}}, "charge_e": -0.55, "volume_Å³": 14.1, "moment_μB": 0.0}, "moving_most_across_the_top": "the guest", "at_the_end": {"neighbours": {"Si": {"count": 4, "shortest_Å": 2.16, "mean_Å": 2.41}, "Ti": {"count": 5, "shortest_Å": 2.46, "mean_Å": 2.65}}, "charge_e": -0.87, "volume_Å³": 14.3, "moment_μB": 0.0}, "jump_Å": 2.75, "neighbours_left_behind": 8, "other_atoms_that_moved_over_1_Å": [], "band": [[0.0, 0.0], [0.3, 0.12], [0.4, 0.29], [0.6, 0.42], [1.0, 0.78], [1.9, 1.13], [2.7, 0.75], [2.8, 0.78]], "band's_warnings": ["neb_end_point"], "other_bands'_tops_eV": ["1.13", "1.19", "1.75", "1.44 (unfinished)", "1.63 (unfinished)"], "moved_with_spin": false, "rise_in_the_cell's_pressure_from_start_to_top_GPa": 0.66}}, {"cell": 2, "solution_energy_eV": {"r²SCAN": -0.45, "PBEsol": -0.42, "RPBE": -0.34}, "end_over_start_eV": {"PBEsol": 1.6, "RPBE": 1.56}, "log10_of_the_hop's_rate_per_s": {"100 °C": {"r²SCAN": -10.5, "PBEsol": -9.3, "RPBE": -8.6, "spread": 1.9}, "400 °C": {"r²SCAN": 0.2, "PBEsol": 0.8, "RPBE": 1.2, "spread": 1.0}}, "in_r²SCAN": {"start's_distance_from_the_void_Å": 0.4, "at_the_start": {"neighbours": {"Si": {"count": 4, "shortest_Å": 2.25, "mean_Å": 2.3}, "Ti": {"count": 6, "shortest_Å": 2.6, "mean_Å": 2.9}}, "charge_e": -0.63, "volume_Å³": 13.9, "moment_μB": 0.0}, "host_atoms_displaced_over_1_Å_at_the_start": {}, "rise_in_the_cell's_pressure_on_insertion_GPa": 0.77, "estimated_change_at_a_relaxed_volume_eV": {"solution_energy": -0.02, "barrier": -0.01}, "at_the_top": {"neighbours": {"Si": {"count": 2, "shortest_Å": 2.23, "mean_Å": 2.24}, "Ti": {"count": 6, "shortest_Å": 2.52, "mean_Å": 2.62}}, "charge_e": null, "moment_μB": 0.0}, "moving_most_across_the_top": "the guest", "at_the_end": {"neighbours": {"Si": {"count": 3, "shortest_Å": 2.3, "mean_Å": 2.34}, "Ti": {"count": 6, "shortest_Å": 2.53, "mean_Å": 2.62}}, "charge_e": null, "moment_μB": 0.0}, "jump_Å": 3.43, "neighbours_left_behind": 8, "other_atoms_that_moved_over_1_Å": ["Si 2.3"], "band": [[0.0, 0.0], [0.5, 0.35], [1.0, 0.74], [1.4, 1.11], [1.8, 1.37], [2.3, 1.53], [2.7, 1.67], [3.1, 1.79], [3.3, 1.75], [3.4, 1.73]], "other_bands'_tops_eV": ["1.81", "1.81", "2.27", "2.51 (unfinished)", "2.59 (unfinished)", "2.62 (unfinished)"], "moved_with_spin": false, "rise_in_the_cell's_pressure_from_start_to_top_GPa": 0.18}}, {"cell": 2, "took_the_site_of_a_host_atom": "Si", "solution_energy_eV": {"r²SCAN": 0.25, "PBEsol": 0.28, "RPBE": 0.29}, "barrier_eV": {"r²SCAN": 2.0, "PBEsol": 2.23, "RPBE": 1.96}, "top_over_the_element_eV": {"r²SCAN": 2.26, "PBEsol": 2.51, "RPBE": 2.25}, "end_over_start_eV": {"r²SCAN": 0.1, "PBEsol": 0.08, "RPBE": 0.09}, "log10_of_the_hop's_rate_per_s": {"100 °C": {"r²SCAN": -14.2, "PBEsol": -17.3, "RPBE": -13.6, "spread": 3.7}, "400 °C": {"r²SCAN": -1.9, "PBEsol": -3.6, "RPBE": -1.6, "spread": 2.0}}, "in_r²SCAN": {"start's_distance_from_the_void_Å": 2.0, "at_the_start": {"neighbours": {"Si": {"count": 4, "shortest_Å": 2.21, "mean_Å": 2.34}, "Ti": {"count": 7, "shortest_Å": 2.62, "mean_Å": 2.93}}, "charge_e": -0.83, "volume_Å³": 15.3, "moment_μB": 0.0}, "host_atoms_displaced_over_1_Å_at_the_start": {"Si": 2}, "rise_in_the_cell's_pressure_on_insertion_GPa": 1.03, "estimated_change_at_a_relaxed_volume_eV": {"solution_energy": -0.04, "barrier": -0.1}, "at_the_top": {"neighbours": {"Si": {"count": 4, "shortest_Å": 2.14, "mean_Å": 2.27}, "Ti": {"count": 4, "shortest_Å": 2.53, "mean_Å": 2.6}}, "charge_e": -1.04, "volume_Å³": 14.8, "moment_μB": 0.0}, "moving_most_across_the_top": "Si, 2.1 Å from the guest", "at_the_end": {"neighbours": {"Si": {"count": 5, "shortest_Å": 2.37, "mean_Å": 2.49}, "Ti": {"count": 6, "shortest_Å": 2.63, "mean_Å": 2.83}}, "charge_e": -0.64, "volume_Å³": 14.1, "moment_μB": 0.0, "cell's_moment_μB": 0.6}, "jump_Å": 2.56, "neighbours_left_behind": 6, "other_atoms_that_moved_over_1_Å": ["Si 2.2"], "band": [[0.0, 0.0], [0.4, 0.37], [1.1, 1.57], [1.6, 1.94], [1.9, 1.92], [2.1, 2.03], [2.1, 1.71], [2.2, 1.0], [2.4, 0.36], [2.6, 0.15]], "other_bands'_tops_eV": ["2.03", "2.07", "2.07", "2.07", "2.22 (unfinished)"], "moved_with_spin": false, "rise_in_the_cell's_pressure_from_start_to_top_GPa": 0.95}}, {"cell": 3, "solution_energy_eV": {"r²SCAN": -0.3, "PBEsol": -0.29, "RPBE": -0.25}, "barrier_eV": {"r²SCAN": 1.52, "PBEsol": 1.48}, "top_over_the_element_eV": {"r²SCAN": 1.22, "PBEsol": 1.19, "RPBE": 1.1}, "end_over_start_eV": {"r²SCAN": 1.32, "PBEsol": 1.27, "RPBE": 1.13}, "log10_of_the_hop's_rate_per_s": {"100 °C": {"r²SCAN": -7.6, "PBEsol": -7.1, "RPBE": -5.4, "spread": 2.2}, "400 °C": {"r²SCAN": 1.8, "PBEsol": 2.1, "RPBE": 3.0, "spread": 1.2}}, "in_r²SCAN": {"start's_distance_from_the_void_Å": 0.7, "at_the_start": {"neighbours": {"Si": {"count": 4, "shortest_Å": 2.27, "mean_Å": 2.39}, "Ti": {"count": 8, "shortest_Å": 2.57, "mean_Å": 2.89}}, "charge_e": -0.77, "volume_Å³": 14.4, "moment_μB": 0.0}, "host_atoms_displaced_over_1_Å_at_the_start": {"Si": 1}, "rise_in_the_cell's_pressure_on_insertion_GPa": 1.02, "estimated_change_at_a_relaxed_volume_eV": {"solution_energy": -0.04, "barrier": -0.04}, "at_the_top": {"neighbours": {"Si": {"count": 4, "shortest_Å": 2.29, "mean_Å": 2.44}, "Ti": {"count": 6, "shortest_Å": 2.59, "mean_Å": 2.76}}, "charge_e": -0.76, "volume_Å³": 15.4, "moment_μB": 0.0}, "moving_most_across_the_top": "Si, 2.3 Å from the guest", "at_the_end": {"neighbours": {"Si": {"count": 3, "shortest_Å": 2.44, "mean_Å": 2.49}, "Ti": {"count": 6, "shortest_Å": 2.71, "mean_Å": 2.82}}, "charge_e": -0.55, "volume_Å³": 15.6, "moment_μB": 0.0}, "jump_Å": 2.29, "neighbours_left_behind": 6, "other_atoms_that_moved_over_1_Å": ["Si 2.6", "Si 1.0"], "band": [[0.0, 0.0], [0.3, 0.38], [0.7, 0.72], [1.2, 0.86], [1.5, 0.98], [1.7, 1.31], [1.9, 1.52], [2.1, 1.41], [2.3, 1.37]], "other_bands'_tops_eV": ["1.52", "1.52", "1.52", "1.85 (unfinished)", "1.96 (unfinished)", "1.96 (unfinished)"], "moved_with_spin": false, "rise_in_the_cell's_pressure_from_start_to_top_GPa": 0.42}}, {"cell": 3, "doubts": ["Some of these results are doubtful; see the notes after them."], "solution_energy_eV": {"PBEsol": 0.42, "RPBE": 0.4}, "log10_of_the_hop's_rate_per_s": {"100 °C": {"r²SCAN": 3.9, "PBEsol": 4.2, "RPBE": 4.3, "spread": 0.4}, "400 °C": {"r²SCAN": 8.1, "PBEsol": 8.4, "RPBE": 8.4, "spread": 0.3}}, "in_r²SCAN": {"start's_distance_from_the_void_Å": 0.8, "at_the_start": {"neighbours": {"Si": {"count": 5, "shortest_Å": 2.33, "mean_Å": 2.53}, "Ti": {"count": 6, "shortest_Å": 2.52, "mean_Å": 2.74}}, "charge_e": -0.68, "volume_Å³": 14.1, "moment_μB": 0.0}, "host_atoms_displaced_over_1_Å_at_the_start": {"Si": 2, "Ti": 3}, "rise_in_the_cell's_pressure_on_insertion_GPa": 1.46, "estimated_change_at_a_relaxed_volume_eV": {"solution_energy": -0.08, "barrier": 0.02}, "at_the_top": {"neighbours": {"Si": {"count": 4, "shortest_Å": 2.24, "mean_Å": 2.44}, "Ti": {"count": 7, "shortest_Å": 2.58, "mean_Å": 2.84}}, "charge_e": -0.73, "volume_Å³": 15.0, "moment_μB": 0.0, "cell's_moment_μB": 0.9, "atoms_near": "Si 0.20 2.05 -0.86; Si 1.30 -1.75 -0.55; Ti -1.63 1.07 1.69; Si 1.92 -0.58 1.63; Si -2.60 -0.50 -0.34; Ti -1.10 -2.35 -0.83; Ti -1.34 0.50 -2.37; Ti 0.01 -2.21 1.76; Ti 2.68 0.80 -0.52; Ti 1.23 -0.24 -2.70; Ti 1.57 2.30 1.45; Si -2.15 2.52 -0.43"}, "moving_most_across_the_top": "Si, 4.4 Å from the guest", "at_the_end": {"neighbours": {"Si": {"count": 3, "shortest_Å": 2.2, "mean_Å": 2.3}, "Ti": {"count": 7, "shortest_Å": 2.57, "mean_Å": 2.9}}, "charge_e": -0.77, "volume_Å³": 15.4, "moment_μB": 0.0, "cell's_moment_μB": 0.4}, "jump_Å": 2.21, "neighbours_left_behind": 5, "other_atoms_that_moved_over_1_Å": ["Si 1.5", "Si 1.3", "Ti 1.3", "Si 1.2"], "band": [[0.0, 0.0], [0.1, 0.12], [0.3, 0.43], [0.8, 0.56], [1.4, 0.44], [1.8, 0.36], [2.0, 0.39], [2.1, 0.53], [2.1, 0.7], [2.1, 0.53], [2.2, 0.4]], "other_bands'_tops_eV": ["0.77", "0.77", "0.83", "0.85", "1.18 (unfinished)"], "moved_with_spin": false, "rise_in_the_cell's_pressure_from_start_to_top_GPa": -0.18}, "notes_on_the_results": {"doubts": ["The motion across the top is chiefly that of other atoms, so the barrier of the hopping atom's own step may differ."]}}], "run_times": ["a search for paths on the learned potential PET-MAD-S 1.6 (109 atoms): 2,188 s on 16 vCPUs (Intel Xeon).", "r²SCAN relaxations and elastic bands in our DFT code, for a guest in a void, 16 runs (109 atoms): 21 to 82 s each on one H200.", "searches for saddles and their ends with the learned potential PET-MAD, and not DFT, 8 runs (109 atoms): 1,264 to 4,567 s each on 16 vCPUs (AMD EPYC, Intel Xeon).", "searches for lower electronic states, and single points in r²SCAN, PBEsol and RPBE, in our DFT code, 8 runs (108 to 109 atoms): 31 to 147 s each on one H200.", "r²SCAN relaxations and elastic bands in our DFT code, for a guest in a void (109 atoms): 24 s on one H100.", "searches for lower electronic states, and single points in r²SCAN, PBEsol and RPBE, in our DFT code, 2 runs (108 to 109 atoms): 35 to 103 s each on one H100.", "a search for paths on the learned potential PET-MAD-S 1.6, 2 runs (109 atoms): 1,306 to 1,385 s each on 4 vCPUs (Intel Xeon).", "r²SCAN relaxation of an element's crystal in our DFT code (1 atoms): 9 s on 8 vCPUs (AMD EPYC).", "PBEsol relaxation of an element's crystal in our DFT code (1 atoms): 7 s on 8 vCPUs (AMD EPYC).", "RPBE relaxation of an element's crystal in our DFT code (1 atoms): 8 s on 8 vCPUs (AMD EPYC)."]}